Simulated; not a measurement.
{"formula": "NaGe2VO6", "space_group": "C2/c", "property": "surface energy and band edges", "of": {"face": "(1 1 0)", "termination": "GeO, with O at 0.12 Å beneath it as cut"}, "method": {"name": "r²SCAN+U (U = 1 eV on V) on a slab, with HSE06 for the band edges that are marked so", "program": "dft", "known_error": "Magnets with a gap are untested, and on ten faces of other crystals ionisation energies were on average 0.8 eV too low in r²SCAN and 0.4 eV off in HSE06, and up to 1.7 and 1.1 too low. No slab in those tests had a U."}, "notes": ["The slab was started in the crystal's magnetic order, and no other was tried at the face.", "The band edges are the crystal's own, and leave out the face's states in the gap.", "The moments are sizes, for each element's outermost atoms, however deep those lie. Each is within a sphere whose radius is about 0.4 of its atom's shortest bond, so a change in that bond at the face changes the value by that alone.", "The cut breaks 11.2 Na–O (2.53 to 2.64 Å) and 5.6 Ge–O (1.73 Å) bonds per nm², for the two new faces together.", "The slab is bare and stoichiometric. A learned potential (PET-OMat) chose its cut and starting positions, from which r²SCAN+U relaxed it, with its middle held. A reconstruction may have been missed.", "The remaining notes are on the crystal's structure and ground state.", "In our tests on oxides, the gap in r²SCAN with a U missed measured ones by 0.5 eV on average, and was about as often too wide as too narrow.", "r²SCAN+U can choose the wrong magnetic order, or give one to a crystal that really has none."], "caution": "Some of these results are doubtful; see the notes after them.", "values": {"surface_energy_J_per_m2": 0.85, "ionisation_energy_eV": 5.79, "electron_affinity_eV": 4.04, "ionisation_energy_hse06_eV": 6.78, "electron_affinity_hse06_eV": 3.43, "gap_at_face_eV": 0.92, "empty_surface_states_below_conduction_bottom_eV": 0.83, "tensile_surface_stress_averaged_over_directions_N_per_m": 1.4, "outer_atoms_move_out_from_slab_middle_A": {"O": -0.11, "Ge": 0.21}, "moment_within_spheres_of_topmost_atoms_μB": {"V": 0.71}, "their_moment_within_spheres_in_the_crystal_μB": {"V": 1.52}}, "structure": {"cell": {"a": 9.982, "b": 8.795, "c": 5.477, "beta": 105.53}, "sites": [["Na", "4e", 0, 0.1911, 0.25], ["Ge", "8f", 0.2119, 0.0965, 0.7672], ["V", "4e", 0, 0.5914, 0.25], ["O", "8f", 0.1069, 0.4147, 0.1357], ["O", "8f", 0.1352, 0.2704, 0.6731], ["O", "8f", 0.1403, 0.0231, 1.004]], "relaxed_in": "r²SCAN+U (U = 1 eV on V)", "starting_structure": "a measured one from the Crystallography Open Database", "slab": {"atoms": 60, "thickness_A": 19.5, "surface_cell": {"a": 5.48, "b": 6.65, "gamma": 78.4}}}, "ground_state": {"method": "r²SCAN+U", "program": "dft", "energy_above_hull_meV_per_atom": 0, "magnetic_order": "antiferromagnetic"}, "notes_on_the_results": {"notes": ["In HSE06 the crystal and the slab may have their open shells in different states, so its band edges are less sure.", "The surface stress isn't converged with thickness: a thinner slab gives 1.0 N/m.", "In the slab's middle, the orbitals that have a U started from the crystal's own filling. Near its faces they went on from a thinner slab's, which had started from that too. The free atoms were slightly shaken. Some or all of the outer V ions ended in another filling than the crystal's. The outer ions' other fillings weren't searched, and one may lie lower.", "Another cut of this face gives 0.87 J/m²."]}, "run_times": {"this_property": ["The learned potential PET-OMat, first guess at the structure, which DFT may not use (20 atoms): 9 s on 4 vCPUs (AMD EPYC).", "The learned potential PET-OMat, screening and relaxations of candidate slabs, 5 runs: from 1.7 min (at most 96 atoms, 1 face) to 9.8 min (at most 96 atoms, 13 faces) on 16 vCPUs, summing to 25 min.", "r²SCAN+U relaxation in a fixed cell, 10 runs (spin-polarised): from 39 s (20 atoms, 4×4×4 k-mesh, 5 steps) to 4.4 min (100 atoms, 6 k-points, cell with vacuum, 7 steps) on 16 vCPUs (AMD EPYC), summing to 19 min.", "r²SCAN+U single point, 17 runs (spin-polarised): from 16 s (20 atoms, 60 k-points) to 30 min (100 atoms, 70 k-points, cell with vacuum) on 16 vCPUs (AMD EPYC), summing to 50 min.", "r²SCAN+U single point with band energies, 3 runs (bands at 29 k-points, spin-polarised, cell with vacuum): from 3.1 min (60 atoms, 16 k-points) to 5.9 min (100 atoms, 12 k-points) on 16 vCPUs (AMD EPYC), summing to 12 min.", "r²SCAN+U single point with band energies (20 atoms, 32 k-points, bands at 1 k-point, spin-polarised): 27 s on 4 vCPUs (AMD EPYC).", "HSE06 single point with band energies (20 atoms, 32 k-points, bands at 1 k-point, spin-polarised): 95 s on 16 vCPUs (AMD EPYC).", "HSE06 single point, 2 runs (40 atoms, spin-polarised, cell with vacuum): 20 min (6 k-points) and 36 min (9 k-points) on 16 vCPUs (AMD EPYC).", "HSE06 single point, unfinished (60 atoms, 6 k-points, spin-polarised, cell with vacuum): 6.7 h on 16 vCPUs (AMD EPYC).", "Together these used 151 vCPU-hours.", "These runs were for 5 cuts of its faces together."]}}